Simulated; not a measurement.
{"formula": "C5NCl5", "space_group": "Pc", "property": "electric field gradients and quadrupole couplings", "method": {"name": "r²SCAN+rVV10", "program": "dft", "known_error": "In our tests on 74 crystals, 83 quadrupole couplings of various elements lay typically 10% from the measured ones, and within 25% four times in five, though small ones can be far off."}, "notes": ["The gradients are for atoms at rest. Vzz is the tensor's principal value of largest size. A coupling is the size of eQVzz/h, for the isotope's tabulated quadrupole moment Q (Stone, IAEA, INDC(NDS)-0833, 2021). A site's number counts its element's sites in the structure's order.", "The remaining notes are on the crystal's structure and ground state.", "In a crystal of molecules, the gap in r²SCAN+rVV10 was typically 35 to 45% narrower than by G₀W₀ in our tests."], "structure": {"cell": {"a": 5.261, "b": 5.15, "c": 14.714, "beta": 99.2}, "sites": [["C", "2a", 0, 0.0516, 0], ["C", "2a", -0.0058, 0.2157, 0.9238], ["C", "2a", 0.1965, 0.0798, 0.0756], ["C", "2a", 0.1899, 0.4004, 0.9275], ["C", "2a", 0.3797, 0.2734, 0.0707], ["N", "2a", 0.3745, 0.4267, 0.9988], ["Cl", "2a", 0.2091, 0.1177, 0.6694], ["Cl", "2a", 0.1973, 0.3892, 0.3367], ["Cl", "2a", 0.6279, 0.3194, 0.1606], ["Cl", "2a", 0.7698, 0.1804, 0.5003], ["Cl", "2a", 0.7567, 0.1893, 0.831]], "relaxed_in": "r²SCAN+rVV10", "starting_structure": "a calculated one from the Materials Cloud three-dimensional crystals database, as copied in the data set Massive Atomic Diversity"}, "values": {"sites": {"C1": {"Vzz_1e21_V_per_m2": -2.48, "asymmetry": 0.39}, "C2": {"Vzz_1e21_V_per_m2": 2.3, "asymmetry": 0.79}, "C3": {"Vzz_1e21_V_per_m2": 2.45, "asymmetry": 0.73}, "C4": {"Vzz_1e21_V_per_m2": -1.92, "asymmetry": 0.79}, "C5": {"Vzz_1e21_V_per_m2": -1.86, "asymmetry": 0.72}, "N": {"Vzz_1e21_V_per_m2": -8.75, "asymmetry": 0.07, "isotope": "14N", "quadrupole_coupling_size_MHz": 4.33, "highest_NQR_line_MHz": 3.32}, "Cl1": {"Vzz_1e21_V_per_m2": 37.6, "asymmetry": 0.18, "Vzz_axis": "towards a neighbouring C", "isotope": "35Cl", "quadrupole_coupling_size_MHz": 74.3, "highest_NQR_line_MHz": 37.4}, "Cl2": {"Vzz_1e21_V_per_m2": 36.0, "asymmetry": 0.2, "Vzz_axis": "towards a neighbouring C", "isotope": "35Cl", "quadrupole_coupling_size_MHz": 71.2, "highest_NQR_line_MHz": 35.8}, "Cl3": {"Vzz_1e21_V_per_m2": 36.3, "asymmetry": 0.2, "Vzz_axis": "towards a neighbouring C", "isotope": "35Cl", "quadrupole_coupling_size_MHz": 71.8, "highest_NQR_line_MHz": 36.1}, "Cl4": {"Vzz_1e21_V_per_m2": 37.9, "asymmetry": 0.26, "Vzz_axis": "towards a neighbouring C", "isotope": "35Cl", "quadrupole_coupling_size_MHz": 74.8, "highest_NQR_line_MHz": 37.8}, "Cl5": {"Vzz_1e21_V_per_m2": 37.9, "asymmetry": 0.18, "Vzz_axis": "towards a neighbouring C", "isotope": "35Cl", "quadrupole_coupling_size_MHz": 74.9, "highest_NQR_line_MHz": 37.7}}}, "ground_state": {"method": "r²SCAN+rVV10", "program": "dft", "energy_above_hull_meV_per_atom": 77, "magnetic_order": "none"}, "notes_on_the_results": {"notes": ["By Löwdin's projections, Cl1's p orbital along the axis of Vzz holds 1.24 electrons, and the two across it 1.92 each on average; Cl4's p orbital along the axis of Vzz holds 1.22 electrons, and the two across it 1.92 each on average; Cl5's p orbital along the axis of Vzz holds 1.23 electrons, and the two across it 1.92 each on average. These counts move charge from anions to cations, so they compare only between sites with like neighbours, and to about 0.03 electron. In our tests such counts followed large changes of a gradient, but not always those of about 10%."]}, "run_times": {"this_property": ["r²SCAN+rVV10 single point with electric field gradients (22 atoms, 100 k-points): 15 s on 16 vCPUs (Intel Xeon).", "r²SCAN+rVV10 single point (22 atoms, 100 k-points): 18 s on 16 vCPUs (Intel Xeon).", "Together these used 8.8 vCPU-minutes."]}}